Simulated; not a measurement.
{"formula": "CuMgO2", "space_group": "I4_1/amd", "property": "band gap", "method": {"name": "HSE06, without phonons or spin–orbit coupling", "program": "dft", "known_error": "In our tests on nine magnetic oxides of copper, HSE06's gap was always wider than the measured one, by 1.4 eV on average."}, "notes": ["HSE06's band edges were sought on its k-mesh, at points where the ground state's bands lie at or near their edges, and where its own levels pointed to a narrower gap. So a place that symmetry doesn't fix is usually taken from those bands, and is only rough.", "Excitations within a partly filled d shell can absorb light far below this gap.", "Coordinates of k are in the reciprocal axes of the conventional cell.", "The remaining notes are on the crystal's structure and ground state.", "r²SCAN can choose the wrong magnetic order, or give one to a crystal that really has none."], "values": {"band_gap_eV": 3.66, "gap_type": "indirect", "valence_top_at": "Γ", "conduction_bottom_at": "zone-boundary point k = (0.5, 0.5, 0.5)", "least_direct_gap_eV": 3.93, "least_direct_gap_at": "near k = (0.37, 0.03, 0.06)", "sizes_of_the_largest_moments_within_atomic_spheres_μB": {"Cu": 0.73, "O": 0.14}}, "structure": {"origin_choice": 2, "cell": {"a": 5.673, "c": 9.656}, "sites": [["Cu", "8c", 0, 0, 0], ["Mg", "8d", 0, 0, 0.5], ["O", "16h", 0, 0.0132, 0.7201]], "relaxed_in": "r²SCAN", "starting_structure": "a calculated one from the Alexandria database"}, "ground_state": {"method": "r²SCAN", "program": "dft", "energy_above_hull_meV_per_atom": 56, "band_gap_eV": 1.37, "magnetic_order": "antiferromagnetic"}, "notes_on_the_results": {"notes": ["The remaining notes are on the crystal's structure and ground state.", "Another structure of this formula, one from the Materials Project in space group Cmme, lies 18 meV per atom below the crystal."]}, "run_times": {"this_property": ["HSE06 single point with band energies (16 atoms, 75 k-points, bands at 7 k-points, spin-polarised): 47 s on 16 vCPUs (AMD EPYC)."]}}